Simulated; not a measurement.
{"formula": "Sc6Ni2Ag", "space_group": "Immm", "property": "Bader charges", "method": {"name": "r²SCAN, with Bader's analysis of the density", "program": "our DFT code", "known_error": "In our tests on over 100 crystals, our DFT code's and VASP's mean charges of an element differed by 0.01 e in the median, and by about 0.3 e at most, in perchlorates, where our DFT code's match a calculation with all the electrons."}, "notes": ["Sites are numbered by element in the order of the structure's list, and are given only where an element's atoms differ by 0.05 e or more.", "A Bader charge is not an oxidation state: in a salt it's usually smaller, and in an alloy it also counts how the atoms share the space.", "Our own script averages the atoms' charges, and gives any maximum of the density on a bond between two like atoms of a non-metal or metalloid to those atoms.", "Electrons between the atoms, as in an electride, count as an atom's unless the density has a maximum there."], "structure": {"cell": {"a": 8.557, "b": 8.985, "c": 9.298}, "sites": [["Sc", "8l", 0, 0.2951, 0.229], ["Sc", "8m", 0.2042, 0, 0.1736], ["Sc", "8n", 0.2969, 0.3144, 0], ["Ni", "4g", 0, 0.143, 0], ["Ni", "4i", 0, 0, 0.3676], ["Ag", "2b", 0, 0.5, 0.5], ["Ag", "2d", 0.5, 0, 0.5]], "relaxed_in": "r²SCAN", "starting_structure": "a calculated one from the Alexandria database"}, "values": {"mean_charges_e": {"Sc": 1.14, "Ni": -2.19, "Ag": -2.47}, "charges_of_unlike_sites_e": {"Sc1": 0.86, "Sc2": 1.24, "Sc3": 1.32, "Ni1": -2.07, "Ni2": -2.31, "Ag1": -2.74, "Ag2": -2.21}, "mean_basin_volumes_Å3": {"Sc": 15.2, "Ni": 25.6, "Ag": 36.5}}, "ground_state": {"method": "r²SCAN", "program": "our DFT code", "energy_above_hull_meV_per_atom": 29, "magnetic_order": "none"}, "run_times": {"this_property": ["Our DFT code, r²SCAN single point with Bader charges (18 atoms, 256 k-points): 19 s on 16 vCPUs (AMD EPYC)."]}}